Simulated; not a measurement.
{"formula": "Cs2Ge3I8", "space_group": "C2/m", "property": "relaxed structure and formation energy", "method": {"name": "r²SCAN+rVV10", "program": "our DFT code"}, "notes": ["A learned potential took the relaxation's first steps, and DFT finished it. No distortion of lower symmetry was looked for, except any that an order of spins or orbitals brings, so the crystal may be unstable against one.", "The values with spin–orbit coupling rest on a further run, with no atom moved. All the others leave it out. In our tests on six compounds, our DFT code and VASP differed by 0.01 eV per atom on average in the coupling's effect on the formation energy.", "The hull is built from a list of measured and predicted phases of these elements, in the same method. Most of those were relaxed by a learned potential and then loosely by DFT, which in a few left the potential's cell as it was.", "A label such as Ge1 counts that element's sites, in the structure's order.", "The formation energy is relative to bcc Cs, diamond Ge and solid I₂.", "Our list of phases has no other structure of this formula, so none was compared.", "The gap of a halide in r²SCAN+rVV10 is typically 25 to 35% too narrow, by our tests.", "With spin–orbit coupling a gap in r²SCAN+rVV10 is usually too narrow, so it needn't be nearer the real one than the gap without."], "values": {"formation_energy_eV_per_atom": -0.721, "energy_above_hull_meV_per_atom": 68, "cohesive_energy_eV_per_atom": 2.67, "band_gap_eV": 2.62, "gap_is_direct": false, "least_direct_gap_eV": 2.71, "density_g_per_cm3": 4.27, "volume_Å3_per_atom": 44.86, "magnetic_order": "none", "formation_energy_with_spin_orbit_eV_per_atom": -0.708, "band_gap_with_spin_orbit_eV": 2.49, "least_direct_gap_with_spin_orbit_eV": 2.58, "dimensions_of_bonding": 3, "is_polar": false, "nearest_neighbours_Å": {"Ge–I": 2.91, "Cs–I": 3.75}, "neighbours": {"Cs": "6 I (1 at 3.75, 3 at 3.76 and 2 at 3.79 Å) [distorted CsI₆ trigonal prism]", "Ge1": "6 I (4 at 2.99 and 2 at 3.01 Å) [GeI₆ octahedron]", "Ge2": "6 I (2 at 2.91, 2 at 3.00 and 2 at 3.17 Å) [GeI₆ octahedron, angles 85 to 94°]", "I1": "3 Ge (1 at 3.01 and 2 at 3.17 Å) and 1 Cs at 3.76 Å", "I2": "2 Ge at 2.91 Å (92° apart) and 1 Cs at 3.75 Å", "I3": "2 Ge at 2.99 and 3.00 Å (95° apart) and 2 Cs at 3.76 and 3.79 Å"}, "lowest_mixture_of_other_formulas": [{"formula": "CsGeI3", "space_group": "R3m", "share_of_atoms": 0.769, "formation_energy_eV_per_atom": -0.933, "structure_is_from": "the Materials Project"}, {"formula": "GeI2", "space_group": "R-3m", "share_of_atoms": 0.231, "formation_energy_eV_per_atom": -0.307, "structure_is_from": "the Materials Project"}], "energy_above_that_mixture_meV_per_atom": 68}, "structure": {"cell": {"a": 18.333, "b": 8.638, "c": 7.655, "beta": 105.82}, "sites": [["Cs", "4i", 0.2538, 0, 0.8234], ["Ge", "2a", 0, 0, 0], ["Ge", "4h", 0, 0.2575, 0.5], ["I", "4i", 0.1004, 0, 0.3829], ["I", "4i", 0.4006, 0, 0.5655], ["I", "8j", 0.0926, 0.2471, 0.889]], "relaxed_in": "r²SCAN+rVV10", "before_relaxation": {"source": "a calculated one from the Alexandria database", "space_group": "C2/m", "cell": {"a": 18.565, "b": 8.936, "c": 7.848, "beta": 106.58}, "sites": [["Cs", "4i", 0.2577, 0, 0.8225], ["Ge", "2a", 0, 0, 0], ["Ge", "4h", 0, 0.2572, 0.5], ["I", "4i", 0.0967, 0, 0.3858], ["I", "4i", 0.3998, 0, 0.5507], ["I", "8j", 0.093, 0.2384, 0.8874]]}}, "notes_on_the_results": {"notes": ["Through its 6 I, each Ge shares edges with 4 Ge. That count leaves out Cs.", "No moments survive from a start with parallel spins.", "The band gap is indirect, from a point near k = (0, 0.6, 0) to the zone-boundary point k = (1, 0, 0). At their nearest, the two edges' k-points lie 0.29 Å⁻¹ apart. The least direct gap lies at the zone-boundary point k = (1, 0, 0). Here k is in the reciprocal axes of the conventional cell."], "on_the_method": {"known_error": "On compounds with a large volume per atom in our tests, it missed measured formation enthalpies by 0.06 eV per atom and volumes by 1.7% on average. Its competing phases and elements may have used any of our builds. Put on one zero, their energies agreed within 0.13 meV per atom in nine of ten, but about one magnetic run in fifty ended in another state."}}, "run_times": {"relaxation_and_ground_state": ["The learned potential PET-MAD, first guess at the structure, which DFT may not use (13 atoms): 10 s on 4 vCPUs (AMD EPYC).", "Our DFT code, r²SCAN+rVV10 single point, 2 runs (13 atoms): 11 s (15 k-points) and 27 s (16 k-points, spin-polarised) on 4 vCPUs (Intel Xeon).", "Our DFT code, r²SCAN+rVV10 relaxation, 2 runs (13 atoms): 16 s (16 k-points, 7 steps) and 19 s (75 k-points, 2 steps) on 16 vCPUs (Intel Xeon).", "Our DFT code, r²SCAN+rVV10 single point with band energies, 2 runs (13 atoms, 24 k-points): 7 s (bands at 13 k-points) and 25 s (bands at 48 k-points) on 16 vCPUs (Intel Xeon).", "Our DFT code, r²SCAN+rVV10+SOC single point with band energies, 2 runs (13 atoms, 15 k-points): 20 s (bands at 11 k-points) and 29 s (with a search for the band edges over many further k-points) on 16 vCPUs (Intel Xeon).", "Together these used 34 vCPU-minutes."]}}